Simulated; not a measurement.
{"subject": "β-Ga₂O₃ with P on 8.33% of the Ga sites (3.2×10²¹ cm⁻³)", "series": ["Dopants on 8.33% of the Ga sites of β-Ga₂O₃ (3.2×10²¹ cm⁻³)", "P on Ga in β-Ga₂O₃"], "host": {"name": "β-Ga₂O₃", "space_group": "C2/m", "conventional_vectors_ang": {"a": [12.256, 0.0, 0.005], "b": [0.0, 3.04, 0.0], "c": [-1.389, 0.0, 5.641]}, "about": "Its lattice was relaxed beforehand in our DFT code, with r²SCAN.", "conduction_edge_at": "Γ", "valence_edge_at": "a point 0.70 Å⁻¹ from Γ"}, "cell": {"about": "One neutral dopant in a periodic cell with the undoped lattice, so the dopants form an ordered array, all of them substitutional, with no pairs, clusters or compensating defects. It doesn't show whether so much can be dissolved, or how much of it would be active in a real sample. In particular, one neutral dopant can't form a negative DX centre by taking another's electron.", "formula": "Ga11O18P", "nearest_dopants_apart_ang": 5.8, "vectors_ang": [[-1.389, 0.0, 5.641], [6.128, 4.56, 0.002], [-6.128, 4.56, -0.002]]}, "structure": {"method": "r²SCAN in VASP 6.6.1 (our patched build), on a k-mesh of 4×4×4, shifted off Γ, with our own optimiser. PBEsol first relaxed 12 starts with no symmetry in a cell of 60 atoms: the dopant on each of the 2 distinct sites, and on the best one or two, with its neighbours moved out or in, with a bond broken in either of two ways, and shaken. r²SCAN then relaxed the lowest few there, each with the symmetry that it nearly had, and the best once more with no symmetry and a bond stretched. That search was repeated in a cell of 30 atoms, where free electrons cost more, and its best form, if new, was tried too. The lowest, and up to five others that might be lower at this concentration, were then relaxed in this cell. A form with less symmetry is taken only if it's lower by about 0.03 eV. In r²SCAN, a dopant whose valence differs from the replaced atom's began with a moment, and unless one is given lost it, or was lower without it. A hybrid's own relaxation, which wasn't run, might trap a carrier that this leaves free.", "known_error": "The search can miss a lower form for a dopant with two or more spare electrons. ", "site": "Ga 4i, beside 4 O", "point_group": "m", "keeps_the_site's_symmetry": true, "dopant's_move_ang": 1.08, "bonds_ang": ["O 1.568", "O 1.627", "O 1.627", "Ga 2.409", "O 3.146"], "the_replaced_atom's_bonds_ang": ["O 1.836", "O 1.841", "O 1.841", "O 1.869"], "atoms_near_the_dopant_ang": ["P 0.000 0.000 0.000", "O 1.360 0.000 0.779", "O -0.099 1.312 -0.956", "O -0.099 -1.312 -0.956", "Ga -1.884 0.000 1.501", "O -2.698 0.000 -0.233", "O -1.018 -1.574 2.042", "O -1.018 1.574 2.042"], "other_forms": [{"energy_over_it_eV": 0.16, "site": "Ga 4i, beside 4 O", "point_group": "m", "keeps_the_site's_symmetry": true, "dopant's_move_ang": 0.07, "bonds_ang": ["O 1.581", "O 1.689", "O 1.689", "O 2.503"]}, {"energy_over_it_eV": 1.11, "site": "Ga 4i, beside 4 O", "point_group": "m", "keeps_the_site's_symmetry": true, "dopant's_move_ang": 0.04, "bonds_ang": ["O 1.552", "O 1.555", "O 1.566", "O 1.566"]}], "notes": ["Another site or form lies close, and the other methods might prefer it."]}, "lattice_strain": {"method": "r²SCAN in VASP 6.6.1 (our patched build): the doped cell's stress, less the undoped cell's and corrected for the plane waves' cutoff and the forces left on its atoms, over the host's stiffness. This is the strain that would free the cell, to first order, averaged over the dopant's orientations. It includes the free carriers' own effect. The bands below are at the undoped lattice, and the gap's further change is the undoped host's under this strain, in r²SCAN.", "known_error": "Against measured lattices, for 17 dopants in Si, Ge, diamond, GaAs, GaSb and two oxides, the median error in the strain over the dopants' density was 0.25 Å³, or 9%, with every sign right, which passed our check. In those oxides, Nb's in SrTiO₃ was 1% too large, and Sn's in In₂O₃ 37% too small. It has no layered host.", "mean_linear_strain_percent": 0.226, "by_axis_percent": {"along a": 1.305, "along b": -0.836, "normal to a and b": 0.21}, "linear_strain_over_the_dopants'_density_ang3": 0.71, "gap's_further_change_eV": -0.06}, "bands": {"method": "Each method is a self-consistent run in VASP 6.6.1 (our patched build) on the structure above, with a Gaussian smearing of 0.08 eV and no spin–orbit coupling. Our own script unfolds its orbitals by projecting them on the host's Bloch states. A doped cell's band edge is where most of the weight of the host's edge state has gone, so the dopant's own states may lie in the gap beyond it. Where the dopant splits degenerate states, an edge or valley is the mean of those that fold onto one k-point of the cell. Changes are from the same cell with no dopant, and an edge's own shift is against the mean potential at the cores of the host's atoms beyond the dopant's neighbours. A share on an atom is that of the weight within all the atoms' spheres. Carriers count as free where over half of their orbital (or 35%, if that gives a whole number of them) lies on the host's few states nearest the edge, or nearly all on its nearest dozen, and the edge itself holds some. Two filled orbitals that share one such state evenly count as one. The plane waves reach 430 eV, with the PAW files Ga_d_GW, O_GW and P_GW. The array folds host states near the conduction edge onto each other, and the dopant's self-consistent potential mixes them. The scattering potential is the root-mean-square matrix element between those that first become nearly level, about 1.74 eV from the edge and 0.87 Å⁻¹ apart, times the cell's volume. Where a second band is nearly level at the same wavevector, the mean includes the element with it too, which may be zero by symmetry. In the Born approximation the rate of scattering between them goes as its square. It isn't a mobility, and says nothing of scattering between other states. It's left out where the dopant mixes them strongly with further levels. Levels are from the doped cell's valence edge, and their ranges are over the k-points that were run. The dopant's own are the states with over a quarter of their weight on it, within the energies that were looked at. For these levels, an edge that isn't well defined is taken as the undoped cell's, aligned by the potential at the cores, or, in a cell with no free carriers or partly filled band, as its lowest empty level, if that is higher.", "known_error": "Which of a dopant's carriers are bound, and its own levels, weren't checked against measurements, and one dopant in a cell can't be a mixture of charge states. Mo on 6.25% of In₂O₃'s In sites has no free electrons here in HSE06, though measured Mo-doped films have 2 to 5×10²⁰ cm⁻³. In our tests on F in ZnO and Al in Si, a cutoff of 620 eV with finer grids moved the meta-GGAs' change of gap, Fermi level and mass by at most 1%. For Al in 54 atoms of Si, a finer k-mesh moved HSE06's by 3%, 1% and under 1%. The array's shape matters. For 147 dopants in two shapes of cell, scaled to one concentration, r²SCAN's change of gap differed by a median of 0.012 eV (28% of it), and for one in ten by over 0.04 eV, or more than its own size. ", "HSE06, a screened hybrid": {"k_mesh": "3×3×3, through Γ", "spin": "It was run without spin.", "outcome": "It gives no free carriers.", "undoped_gap_eV": 4.151, "conduction_edge": {"note": "It isn't well defined, since the dopant spreads its weight over levels that lie well apart.", "split_between": [{"shift_eV": -2.424, "weight_percent": 18}, {"shift_eV": 0.463, "weight_percent": 76}]}, "valence_edge": {"shift_eV": -0.082, "weight_kept_percent": 72, "on_the_dopant_percent": 0.2}, "gap_between_the_cell's_filled_and_empty_bands_at_the_k_points_run_eV": 2.395, "conduction_band_at_the_level_that_one_electron_for_each_dopant_would_reach": {"slope_over_the_undoped_band's": 0.92, "with_only_the_seven_nearest_put_down_to_the_array": 0.89, "with_the_array's_own_slowing": 0.85, "weight_kept_percent": 82, "on_the_dopant_percent": 2.9, "mostly_in_its_shell": "p", "on_the_replaced_atom_when_undoped_percent": 3.6}, "impurity_bands_in_the_gap": [{"mean_eV": 0.07, "range_eV": [0.02, 0.12], "filled_percent": 100, "on_the_dopant_percent": 1, "on_its_neighbours_percent": 54, "can_hold_electrons": 2}, {"mean_eV": 2.14, "range_eV": [1.81, 2.3], "filled_percent": 100, "on_the_dopant_percent": 33, "on_its_neighbours_percent": 27, "can_hold_electrons": 2}], "dopant's_own_levels": [{"shell": "p", "lies": "in the gap", "mean_eV": 2.14, "range_eV": [1.81, 2.27], "filled_percent": 100, "on_the_dopant_percent": 33}], "energies_looked_at_eV": [-1.1, 8.2]}, "r²SCAN, a meta-GGA": {"k_mesh": "6×6×6, shifted off Γ", "spin": "It was run without spin.", "outcome": "It gives no free carriers.", "undoped_gap_eV": 2.965, "conduction_edge": {"note": "It isn't well defined, since the dopant spreads its weight over levels that lie well apart.", "split_between": [{"shift_eV": -1.549, "weight_percent": 25}, {"shift_eV": 0.51, "weight_percent": 68}]}, "valence_edge": {"shift_eV": -0.08, "weight_kept_percent": 68, "on_the_dopant_percent": 0.2}, "gap_between_the_cell's_filled_and_empty_bands_at_the_k_points_run_eV": 1.475, "conduction_band_at_the_level_that_one_electron_for_each_dopant_would_reach": {"slope_over_the_undoped_band's": 0.92, "with_only_the_seven_nearest_put_down_to_the_array": 0.89, "with_the_array's_own_slowing": 0.84, "weight_kept_percent": 81, "on_the_dopant_percent": 2.9, "mostly_in_its_shell": "p", "on_the_replaced_atom_when_undoped_percent": 3.6}, "impurity_bands_in_the_gap": [{"mean_eV": 0.06, "range_eV": [-0.01, 0.1], "filled_percent": 100, "on_the_dopant_percent": 1, "on_its_neighbours_percent": 53, "can_hold_electrons": 2}, {"mean_eV": 1.87, "range_eV": [1.5, 2.08], "filled_percent": 100, "on_the_dopant_percent": 32, "on_its_neighbours_percent": 26, "can_hold_electrons": 2}], "dopant's_own_levels": [{"shell": "p", "lies": "in the gap", "mean_eV": 1.88, "range_eV": [1.57, 2.08], "filled_percent": 100, "on_the_dopant_percent": 32}], "energies_looked_at_eV": [-1.1, 7.1]}, "TASK, a meta-GGA made for band gaps": {"k_mesh": "6×6×6, shifted off Γ", "spin": "It was run without spin.", "outcome": "It gives no free carriers.", "undoped_gap_eV": 4.06, "gap_change_eV": 0.512, "conduction_edge": {"shift_eV": 0.445, "weight_kept_percent": 77, "on_the_dopant_percent": 5.9, "split_between": [{"shift_eV": -2.324, "weight_percent": 17}, {"shift_eV": 0.445, "weight_percent": 77}]}, "valence_edge": {"shift_eV": -0.067, "weight_kept_percent": 76, "on_the_dopant_percent": 0.2}, "gap_between_the_cell's_filled_and_empty_bands_at_the_k_points_run_eV": 2.279, "conduction_band_at_the_level_that_one_electron_for_each_dopant_would_reach": {"slope_over_the_undoped_band's": 0.92, "with_only_the_seven_nearest_put_down_to_the_array": 0.89, "with_the_array's_own_slowing": 0.84, "weight_kept_percent": 81, "on_the_dopant_percent": 2.9, "mostly_in_its_shell": "p", "on_the_replaced_atom_when_undoped_percent": 4.0}, "scattering_potential_for_electrons_eV_ang3": 100.0, "impurity_bands_in_the_gap": [{"mean_eV": 0.12, "range_eV": [0.06, 0.16], "filled_percent": 100, "on_the_dopant_percent": 1, "on_its_neighbours_percent": 60, "can_hold_electrons": 2}, {"mean_eV": 2.1, "range_eV": [1.8, 2.29], "filled_percent": 100, "on_the_dopant_percent": 33, "on_its_neighbours_percent": 26, "can_hold_electrons": 2}], "dopant's_own_levels": [{"shell": "p", "lies": "in the gap", "mean_eV": 2.1, "range_eV": [1.85, 2.29], "filled_percent": 100, "on_the_dopant_percent": 33}], "energies_looked_at_eV": [-1.1, 8.1], "notes": ["The cell's own gap is narrower than that between these edges, since other states lie between them."]}, "LAK, a meta-GGA made for gaps and bonding": {"k_mesh": "6×6×6, shifted off Γ", "spin": "It was run without spin.", "outcome": "It gives no free carriers.", "undoped_gap_eV": 3.246, "conduction_edge": {"note": "It isn't well defined, since the dopant spreads its weight over levels that lie well apart.", "split_between": [{"shift_eV": -1.83, "weight_percent": 22}, {"shift_eV": 0.461, "weight_percent": 72}]}, "valence_edge": {"shift_eV": -0.072, "weight_kept_percent": 74, "on_the_dopant_percent": 0.2}, "gap_between_the_cell's_filled_and_empty_bands_at_the_k_points_run_eV": 1.731, "conduction_band_at_the_level_that_one_electron_for_each_dopant_would_reach": {"slope_over_the_undoped_band's": 0.92, "with_only_the_seven_nearest_put_down_to_the_array": 0.9, "with_the_array's_own_slowing": 0.85, "weight_kept_percent": 81, "on_the_dopant_percent": 2.9, "mostly_in_its_shell": "p", "on_the_replaced_atom_when_undoped_percent": 3.8}, "impurity_bands_in_the_gap": [{"mean_eV": 0.07, "range_eV": [0.01, 0.11], "filled_percent": 100, "on_the_dopant_percent": 1, "on_its_neighbours_percent": 56, "can_hold_electrons": 2}, {"mean_eV": 1.84, "range_eV": [1.49, 2.05], "filled_percent": 100, "on_the_dopant_percent": 32, "on_its_neighbours_percent": 27, "can_hold_electrons": 2}], "dopant's_own_levels": [{"shell": "p", "lies": "in the gap", "mean_eV": 1.84, "range_eV": [1.55, 2.05], "filled_percent": 100, "on_the_dopant_percent": 32}], "energies_looked_at_eV": [-1.1, 7.3]}, "agreement": "The methods agree on the number of free carriers."}, "repeat_in_a_second_code": {"method": "This case was drawn to be run in PBEsol in both VASP and Quantum ESPRESSO 7.5 (PseudoDojo's norm-conserving potentials, at 90 Ry), on the same structure and k-points. That tests the programs and potentials, and not the functional or our unfolding, since both take VASP's weights. Nor are these strains predictions, as the atoms aren't at rest in PBEsol.", "conduction_band's_slope_over_the_undoped_one's": {"VASP": 0.91, "Quantum ESPRESSO": 0.909, "difference_percent": 0}, "linear_strain_over_the_dopants'_density_ang3": {"VASP": 0.91, "Quantum ESPRESSO": 0.74, "difference_percent": -19}}, "run_times": ["PBEsol bands of the doped cell in Quantum ESPRESSO (30 atoms): 194 s on 32 vCPUs (AMD EPYC).", "PBEsol bands of the undoped cell in Quantum ESPRESSO (30 atoms): 156 s on 32 vCPUs (AMD EPYC)."]}